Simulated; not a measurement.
{"formula": "GaV2O5", "space_group": "P-1", "property": "relaxed structure and formation energy", "method": {"name": "r²SCAN+U (U = 1 eV on V)", "program": "dft", "known_error": "On oxides and halides with a U in our tests, it missed measured formation enthalpies by 0.03 eV per atom and volumes by 1% on average. Its competing phases and elements may have used any of our builds. Put on one zero, their energies agreed within 0.13 meV per atom in nine of ten, but about one magnetic run in fifty ended in another state."}, "notes": ["A learned potential took the relaxation's first steps, and DFT finished it. No distortion of lower symmetry was looked for, except any that an order of spins or orbitals brings, so the crystal may be unstable against one.", "The hull is built from a list of measured and predicted phases of these elements, in the same method. Most of those were relaxed by a learned potential and then loosely by DFT, which in a few left the potential's cell as it was.", "The energies of the metals with a U, and of O₂, F₂ and Cl₂, each have a shift that is fitted to measured formation enthalpies.", "A label such as Ga1 counts that element's sites, in the structure's order.", "The formation energy is relative to α-Ga, V's fitted energy and O₂'s fitted energy.", "Our list of phases has no other structure of this formula, so none was compared.", "The relaxed crystal is itself among the listed phases, one from the Materials Project.", "Its gap is called direct or indirect in the zone of the magnetic cell, which is twice as large as the crystal's primitive cell and folds its bands.", "In our tests on oxides, the gap in r²SCAN with a U missed measured ones by 0.5 eV on average, and was about as often too wide as too narrow.", "r²SCAN+U can choose the wrong magnetic order, or give one to a crystal that really has none."], "caution": "Some of these results are doubtful; see the notes after them.", "values": {"formation_energy_eV_per_atom": -2.401, "energy_above_hull_meV_per_atom": 1, "band_gap_eV": 0.12, "gap_is_direct": true, "least_direct_gap_eV": 0.12, "density_g_per_cm3": 5.09, "volume_Å3_per_atom": 10.26, "magnetic_order": "antiferromagnetic", "kind_of_order_is_decided_in_this_method": true, "net_moment_μB_per_formula_unit": 0.0, "dimensions_of_bonding": 3, "is_polar": false, "nearest_neighbours_Å": {"V–O": 1.75, "Ga–O": 1.8}, "neighbours": {"Ga1 and Ga3": "4 O at 1.80 to 1.88 Å [GaO₄ tetrahedron, angles 106 to 115°]", "Ga2": "6 O at 1.92 to 2.05 Å [GaO₆ octahedron, angles 79 to 101°]", "V1, V2, V5 and V7": "6 O at 1.90 to 2.17 Å [VO₆ octahedron, uneven bonds, angles 78 to 102°]", "V3, V4 and V6": "6 O at 1.75 to 2.17 Å [VO₆ octahedron, uneven bonds, angles 77 to 104°]", "O1": "2 V at 1.79 and 2.02 Å and 1 Ga at 1.96 Å", "O2 and O14": "1 Ga at 1.88 Å and 3 V at 2.03 to 2.17 Å", "O3": "3 Ga (1 at 1.85, 1 at 2.00 and 1 at 2.05 Å) and 1 V at 2.12 Å", "O4 and O12": "3 V at 1.94 to 1.97 Å", "O5 and O11": "2 Ga at 1.80 Å (113 to 115° apart) and 1 V at 1.99 to 2.04 Å", "O6": "3 V (1 at 1.91, 1 at 1.92 and 1 at 1.93 Å)", "O7 and O9": "3 V (1 at 1.75 and 2 at 2.03 to 2.04 Å)", "O8": "4 V (1 at 2.05, 1 at 2.06 and 2 at 2.17 Å)", "O10 and O15": "2 V at 1.90 to 1.94 Å and 1 Ga at 1.92 to 1.93 Å", "O13": "2 Ga at 1.85 and 2.05 Å and 2 V at 2.02 and 2.08 Å"}, "shortest_distances_of_other_pairs_Å": {"V–V": 2.94, "Ga–V": 2.98, "Ga–Ga": 3.0}, "lowest_mixture_of_other_formulas": [{"formula": "V5O9", "space_group": "P-1", "share_of_atoms": 0.438, "formation_energy_eV_per_atom": -2.498}, {"formula": "Ga2O3", "space_group": "C2/m", "share_of_atoms": 0.312, "formation_energy_eV_per_atom": -2.176, "structure_is_from": "the Materials Project"}, {"formula": "V3O5", "space_group": "P-1", "share_of_atoms": 0.25, "formation_energy_eV_per_atom": -2.519, "structure_is_from": "the Materials Project"}], "energy_above_that_mixture_meV_per_atom": 1}, "structure": {"cell": {"a": 6.036, "b": 8.994, "c": 9.776, "alpha": 95.12, "beta": 107.92, "gamma": 99.58}, "sites": [["Ga", "2i", 0.0603, 0.6882, 0.2778], ["Ga", "2i", 0.21, 0.6188, 0.613], ["Ga", "2i", 0.4363, 0.3094, 0.7227], ["V", "1a", 0, 0, 0], ["V", "1d", 0.5, 0, 0], ["V", "2i", 0.0665, 0.9663, 0.65], ["V", "2i", 0.1379, 0.6469, 0.9495], ["V", "2i", 0.2958, 0.3794, 0.3858], ["V", "2i", 0.3645, 0.3533, 0.052], ["V", "2i", 0.4305, 0.0258, 0.3465], ["O", "2i", 0.0012, 0.2378, 0.3883], ["O", "2i", 0.0596, 0.4005, 0.9184], ["O", "2i", 0.0818, 0.5415, 0.3992], ["O", "2i", 0.1081, 0.0226, 0.2137], ["O", "2i", 0.1466, 0.198, 0.6972], ["O", "2i", 0.1817, 0.3778, 0.1805], ["O", "2i", 0.2069, 0.8454, 0.9918], ["O", "2i", 0.238, 0.001, 0.4999], ["O", "2i", 0.294, 0.1545, 0.012], ["O", "2i", 0.3153, 0.6255, 0.8201], ["O", "2i", 0.3519, 0.7991, 0.3048], ["O", "2i", 0.3833, 0.9784, 0.7869], ["O", "2i", 0.4081, 0.4565, 0.6017], ["O", "2i", 0.4419, 0.6001, 0.0818], ["O", "2i", 0.4895, 0.7538, 0.6079]], "relaxed_in": "r²SCAN+U (U = 1 eV on V)", "before_relaxation": {"source": "a calculated one from the Materials Project", "space_group": "P-1", "cell": {"a": 6.128, "b": 9.145, "c": 9.957, "alpha": 95.14, "beta": 107.88, "gamma": 99.55}, "sites": [["Ga", "2i", 0.06, 0.688, 0.2779], ["Ga", "2i", 0.2117, 0.6222, 0.6124], ["Ga", "2i", 0.4375, 0.3115, 0.7217], ["V", "1a", 0, 0, 0], ["V", "1d", 0.5, 0, 0], ["V", "2i", 0.0691, 0.9688, 0.6532], ["V", "2i", 0.1365, 0.6453, 0.9486], ["V", "2i", 0.2936, 0.3807, 0.3865], ["V", "2i", 0.3654, 0.3547, 0.0517], ["V", "2i", 0.4302, 0.0257, 0.3469], ["O", "2i", 0.0001, 0.2371, 0.3886], ["O", "2i", 0.0597, 0.4012, 0.9181], ["O", "2i", 0.0804, 0.5413, 0.3988], ["O", "2i", 0.106, 0.022, 0.2132], ["O", "2i", 0.1481, 0.2003, 0.6961], ["O", "2i", 0.1823, 0.3764, 0.179], ["O", "2i", 0.2065, 0.845, 0.9905], ["O", "2i", 0.239, 0.0003, 0.4995], ["O", "2i", 0.294, 0.1552, 0.0104], ["O", "2i", 0.3156, 0.6257, 0.82], ["O", "2i", 0.3509, 0.7972, 0.3036], ["O", "2i", 0.3821, 0.9774, 0.7868], ["O", "2i", 0.4107, 0.4578, 0.602], ["O", "2i", 0.4412, 0.599, 0.082], ["O", "2i", 0.4906, 0.7534, 0.6084]]}}, "notes_on_the_results": {"notes": ["Through its 4 O, Ga1 shares corners with 4 Ga (Ga–O–Ga 113 to 121°) and 6 V. Through its 6 O, Ga2 shares edges with 1 Ga and 3 V, and corners with 3 Ga (Ga–O–Ga 116 to 122°) and 4 V. Through its 4 O, Ga3 shares corners with 3 Ga (Ga–O–Ga 113 to 122°) and 7 V. Through its 6 O, each V shares edges with 0 to 3 Ga and 1 to 4 V, and corners with 0 to 4 Ga and 3 to 8 V (V–O–V 125 to 177°).", "Occupations of the d shells' natural orbitals, out of 1 for each spin, with U = 1 eV on V: V1, majority 0.95, 0.87, 0.29, 0.27, 0.22 and minority 0.22, 0.19, 0.10, 0.08, 0.06; V2, majority 0.95, 0.86, 0.30, 0.29, 0.21 and minority 0.22, 0.19, 0.10, 0.08, 0.05; V3, majority 0.98, 0.36, 0.30 × 2, 0.24 and minority 0.29, 0.26, 0.17, 0.15, 0.10; V4, majority 0.97, 0.36, 0.34, 0.29, 0.27 and minority 0.28, 0.26, 0.16 × 2, 0.08. Other sites are left out.", "The electrons with a U may settle in several states, and this is the lowest that a search found in this cell."]}, "run_times": {"relaxation_and_ground_state": ["The learned potential PET-OMat, first guess at the structure, which DFT may not use (48 atoms): 19 s on 4 vCPUs (AMD EPYC).", "r²SCAN+U single point (48 atoms, 20 k-points, spin-polarised): 2.1 min on 4 vCPUs (Intel Xeon Platinum 8259CL).", "r²SCAN+U single point, 2 runs (48 atoms, spin-polarised): 4 s (20 k-points) and 9 s (192 k-points) on one H100 GPU.", "r²SCAN+U single point, 63 runs: from 22 s (96 atoms, 6 k-points, spin-polarised, light settings) to 7.3 min (96 atoms, 96 k-points, spin-polarised) on 16 vCPUs, summing to 1.7 h.", "r²SCAN+U search for the lowest filling of the orbitals (48 atoms, 6 k-points, spin-polarised, light settings): 3.6 min on 4 vCPUs (AMD EPYC 9R45).", "r²SCAN+U search for the lowest filling of the orbitals (96 atoms, 6 k-points, spin-polarised, light settings): 1.7 min on 16 vCPUs (AMD EPYC).", "r²SCAN+U relaxation (48 atoms, 45 k-points, spin-polarised, 8 steps): 8 s on one H100 GPU.", "r²SCAN+U relaxation, 7 runs (spin-polarised, 8 steps): from 3.4 min (48 atoms, 45 k-points) to 15 min (96 atoms, 48 k-points) on 16 vCPUs, summing to 50 min.", "r²SCAN+U single point with band energies, 3 runs (96 atoms, 96 k-points, spin-polarised): from 5.3 min (bands at 30 k-points) to 9.9 min (bands at 101 k-points) on 16 vCPUs (AMD EPYC), summing to 22 min.", "Together these used 48 vCPU-hours and 21 s of an H100."]}}